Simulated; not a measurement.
{"formula": "MgW4O12", "space_group": "P-42m", "property": "relaxed structure and formation energy", "method": {"name": "r²SCAN+U (U = 3 eV on W)", "program": "dft", "known_error": "On oxides and halides with a U in our tests, it missed measured formation enthalpies by 0.03 eV per atom and volumes by 1% on average. Its competing phases and elements may have used one too. Put on one zero, their energies agreed within 0.13 meV per atom in nine of ten, but about one magnetic run in fifty ended in another state."}, "notes": ["The values with spin–orbit coupling rest on a further run, with no atom moved and the spins started along c. All the others leave it out.", "The hull is built from a list of measured and predicted phases of these elements, in the same method. Most of those were relaxed by a learned potential and then loosely by DFT, which in a few left the potential's cell as it was.", "The energies of the metals with a U, and of O₂, F₂ and Cl₂, each have a shift that is fitted to measured formation enthalpies.", "The states at the Fermi level are averaged over about 0.1 eV.", "A label such as O1 counts that element's sites, in the structure's order.", "The formation energy is relative to hcp Mg, W's fitted energy and O₂'s fitted energy.", "The relaxed crystal is itself among the listed phases, one from the Materials Project.", "The formation energy isn't corrected for spin–orbit coupling.", "r²SCAN+U can choose the wrong magnetic order, or give one to a crystal that really has none."], "caution": "Some of these results are doubtful; see the notes after them.", "values": {"formation_energy_eV_per_atom": -2.204, "energy_above_hull_meV_per_atom": 113, "band_gap_eV": 0.0, "states_at_fermi_level_per_eV_per_atom": 0.13, "unenhanced_sommerfeld_coefficient_mJ_per_K2_per_mol_of_atoms": 0.3, "density_g_per_cm3": 7.4, "volume_Å3_per_atom": 12.55, "magnetic_order": "antiferromagnetic", "kind_of_order_is_decided_in_this_method": true, "net_moment_μB_per_formula_unit": 0.0, "band_gap_with_spin_orbit_eV": 0.0, "states_at_fermi_level_with_spin_orbit_per_eV_per_atom": 0.13, "dimensions_of_bonding": 3, "is_polar": false, "nearest_neighbours_Å": {"W–O": 1.89, "Mg–O": 2.22}, "neighbours": {"Mg": "8 O (4 at 2.22 and 4 at 2.64 Å) [4 more O at 2.97 Å]", "W": "6 O (1 at 1.89, 2 at 1.91 and 3 at 1.94 Å) [WO₆ octahedron, angles 84 to 96°]", "O1": "2 W at 1.94 Å (180° apart) and 2 Mg at 2.64 Å", "O2": "2 W at 1.89 Å (180° apart)", "O3": "2 W at 1.94 Å (148° apart) and 1 Mg at 2.22 Å", "O4": "2 W at 1.91 Å (156° apart)"}, "shortest_distances_of_other_pairs_Å": {"Mg–W": 3.28, "W–W": 3.74}, "lowest_mixture_of_other_formulas": [{"formula": "W17O47", "space_group": "P2/m", "share_of_atoms": 0.579, "formation_energy_eV_per_atom": -2.182, "structure_is_from": "the Materials Project"}, {"formula": "MgWO4", "space_group": "P2/c", "share_of_atoms": 0.353, "formation_energy_eV_per_atom": -2.603, "structure_is_from": "the Materials Project"}, {"formula": "WO2", "space_group": "P4_2/mnm", "share_of_atoms": 0.068, "formation_energy_eV_per_atom": -1.988, "structure_is_from": "the Materials Project"}], "energy_above_that_mixture_meV_per_atom": 113}, "structure": {"cell": {"a": 5.284, "c": 7.645}, "sites": [["Mg", "1a", 0, 0, 0], ["W", "4m", 0, 0.5, 0.2533], ["O", "2e", 0.5, 0, 0], ["O", "2f", 0.5, 0, 0.5], ["O", "4n", 0.1837, 0.1837, 0.2289], ["O", "4n", 0.3026, 0.3026, 0.7479]], "relaxed_in": "r²SCAN+U (U = 3 eV on W)", "before_relaxation": {"source": "a calculated one from the Materials Project", "space_group": "P-4", "cell": {"a": 5.374, "c": 7.837}, "sites": [["Mg", "1a", 0, 0, 0], ["W", "2g", 0, 0.5, 0.2484], ["W", "2g", 0, 0.5, 0.7444], ["O", "2g", 0, 0.5, 0.5078], ["O", "2g", 0, 0.5, 0.9955], ["O", "4h", 0.1725, 0.1848, 0.7765], ["O", "4h", 0.3034, 0.3082, 0.2526]]}}, "notes_on_the_results": {"notes": ["DFT reaches this structure both by itself and after a learned potential has taken the relaxation's first steps. No distortion of lower symmetry was looked for, except any that an order of spins or orbitals brings, so the crystal may be unstable against one.", "The crystal's relaxation began in space group P-4 with 17 atoms in the primitive cell, and ended within 0.03 Å of the higher symmetry of space group P-42m.", "Through its 8 O, Mg shares edges with 8 W, and corners with 4 Mg. Through its 6 O, W shares edges with 2 Mg, and corners with 6 W (W–O–W 148 to 180°).", "Another structure of this formula, one from the Materials Project in space group Pm, lies 34 meV per atom below the crystal. That structure has a formation energy of −2.239 eV per atom and 12.1 Å³ per atom, and is listed with 17 atoms in its primitive cell. On its own mesh of k-points, that structure's gap is zero in r²SCAN+U (a full calculation may find another magnetic order, and a gap that differs by about 1 eV).", "Occupations of the d shells' natural orbitals, out of 1 for each spin, with U = 3 eV on W: W, majority 0.48, 0.45, 0.43, 0.37, 0.36 and minority 0.37, 0.36, 0.31, 0.29, 0.27.", "The electrons with a U may settle in several states, and this is the lowest that a search found in this cell.", "Its Fermi level lies about 1.2 eV above a gap of about 1.3 eV, with 4 electrons between them for every 34 atoms.", "The crystal comes out as a metal with its U, which suits insulators: a U favours moments, and an order of charges or orbitals that would open a gap can be missed."]}, "run_times": {"relaxation_and_ground_state": ["The learned potential PET-MAD, first guess at the structure, which DFT may not use (17 atoms): 9 s on 4 vCPUs (Intel Xeon).", "r²SCAN+U single point, 6 runs (17 atoms): from 16 s (36 k-points, spin-polarised) to 38 s (54 k-points, spin-polarised) on 4 vCPUs (AMD EPYC), summing to 2.5 min.", "r²SCAN+U single point, 14 runs (spin-polarised): from 11 s (17 atoms, 192 k-points, light settings) to 74 s (17 atoms, 150 k-points, light settings) on 16 vCPUs (AMD EPYC), summing to 6.7 min.", "r²SCAN+U search for the lowest filling of the orbitals, 3 runs (spin-polarised, light settings): from 2.1 min to 2.8 min (both of those: 17 atoms, 18 k-points) on 4 vCPUs (AMD EPYC), summing to 7.1 min.", "r²SCAN+U relaxation, 7 runs: from 17 s (17 atoms, 200 k-points, 7 steps) to 1.9 min (34 atoms, 100 k-points, spin-polarised, 14 steps) on 16 vCPUs (AMD EPYC), summing to 6.3 min.", "r²SCAN+U single point, 2 runs (34 atoms, 16 k-points, spin-polarised, light settings): 34 to 38 s each on 4 vCPUs (AMD EPYC).", "r²SCAN+U single point with band energies (34 atoms, 196 k-points, bands at 78 k-points, spin-polarised): 85 s on 16 vCPUs (AMD EPYC).", "r²SCAN+U single point with density of states (34 atoms, 50 k-points, 400-point k-mesh for the density of states, spin-polarised): 55 s on 16 vCPUs (AMD EPYC).", "r²SCAN+U+SOC single point with density of states (34 atoms, 50 k-points, 400-point k-mesh for the density of states): 10 min on 16 vCPUs (AMD EPYC).", "Together these used 7.5 vCPU-hours."]}}